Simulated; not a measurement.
{"formula": "FeAlO3", "space_group": "Pna2_1", "property": "band gap and magnetic moments under pressure", "method": {"name": "r²SCAN+U (U = 2.5 eV on Fe), from cells of slightly less and more volume with the shape and atoms relaxed, at 0 K", "program": "dft", "known_error": "In our tests of r²SCAN on nine mostly stiff crystals without moments, the gap's dE/d ln V was on average 1.0 eV from the measured one and its dE/dP 7 meV per GPa, though a soft crystal's error per GPa can be many times that, and those tests say nothing of a magnet's slopes."}, "notes": ["The remaining notes are on the crystal's structure and ground state.", "In our tests on oxides, the gap in r²SCAN with a U missed measured ones by 0.5 eV on average, and was about as often too wide as too narrow.", "r²SCAN+U can choose the wrong magnetic order, or give one to a crystal that really has none."], "caution": "Some of these results are doubtful; see the notes after them.", "structure": {"cell": {"a": 4.976, "b": 8.562, "c": 9.287}, "sites": [["Fe", "4a", 0.1662, 0.0317, 0], ["Fe", "4a", 0.1843, 0.3498, 0.2189], ["Al", "4a", 0.1674, 0.345, 0.7964], ["Al", "4a", 0.181, 0.663, 0.9941], ["O", "4a", -0.0007, 0.1751, 0.8555], ["O", "4a", 0.0008, 0.5103, 0.8701], ["O", "4a", 0.0134, 0.8208, 0.8823], ["O", "4a", 0.1466, 0.3334, 0.6041], ["O", "4a", 0.1639, 0.6687, 0.6272], ["O", "4a", 0.1648, 0.0062, 0.5995]], "relaxed_in": "r²SCAN+U (U = 2.5 eV on Fe)", "starting_structure": "a calculated one from the Materials Project"}, "values": {"gap_slope_with_pressure_meV_per_GPa": -1.9, "gap_slope_with_log_volume_eV": 0.38, "least_direct_gap_slope_with_log_volume_eV": 0.17, "log_moment_slope_with_log_volume": 0.09, "hydrostatic_bulk_modulus_GPa": 200}, "ground_state": {"method": "r²SCAN+U", "program": "dft", "energy_above_hull_meV_per_atom": 21, "band_gap_eV": 2.6, "magnetic_order": "ferrimagnetic"}, "notes_on_the_results": {"notes": ["With 2% less and more volume (steps of 0.02 in ln V), and the shape and atoms relaxed, in the same magnetic order, the pressure changes by +4.18 and −3.84 GPa, which is a bulk modulus of 200 GPa. Each 1% of volume changes a by 0.31%, b by 0.32% and c by 0.36%.", "The r²SCAN+U gap changes by −10 meV when squeezed and by +5 meV when stretched, so dE/d ln V is 0.38 eV and dE/dP is −1.9 meV per GPa. The two sides differ, so that slope is rough.", "The least direct gap changes by −6 meV when squeezed and by +1 meV when stretched, so its dE/d ln V is 0.17 eV and its dE/dP is −0.8 meV per GPa. The two sides differ, so that slope is rough.", "The integral of the spin density's size, which is 0.90 μB per atom, changes by −0.19% when squeezed and by +0.18% when stretched, so d ln m/d ln V is 0.09.", "A slope of under 1 eV in the volume is within the method's error, so even its sign is unsure.", "The remaining notes are on the crystal's structure and ground state.", "Its opposed Fe moments are equal, as in an antiferromagnet, and it counts as ferrimagnetic only because no symmetry relates their sites."]}, "run_times": {"this_property": ["r²SCAN+U relaxation in a fixed cell, 6 runs (40 atoms, 108 k-points, spin-polarised): from 76 s (3 steps) to 2.6 min (5 steps) on 16 vCPUs (AMD EPYC), summing to 12 min.", "r²SCAN+U single point with band energies, 3 runs (40 atoms, 108 k-points, spin-polarised): from 81 s (bands at 49 k-points) to 96 s (bands at 55 k-points) on 16 vCPUs (AMD EPYC), summing to 4.5 min.", "Together these used 4.3 vCPU-hours."]}}